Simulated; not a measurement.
{"molecule": "Ni(MeCp)F", "what": "The cross section and rate for the ionisation of fluoro(methylcyclopentadienyl)nickel by electrons, with its polarisability, in the gas", "formula": "C6H7FNi", "ligands": {"MeCp": "methylcyclopentadienyl"}, "about": "Each species is calculated as one molecule in vacuum, in its lowest form found. Molecules are chosen to fill series, and some have never been made.", "series": ["The ions of NiFX, in the gas", "The ions of Ni(MeCp)X, in the gas", "The ions of Ni(MeCp)₂₋ₙFₙ, in the gas"], "method": {"structure": "The lowest form found of the neutral, a triplet, from starts that the learned potential OrbMol-v2 proposed. It was relaxed in ωB97X-D3(BJ), in PySCF.", "cross_section": "The binary-encounter-Bethe (BEB) model of Kim and Rudd (Phys. Rev. A 50, 3954), a formula with no fitted constant, on the binding and kinetic energies of Hartree–Fock orbitals from PySCF 2.15.1. Those are in def2-TZVP. The level with the largest share (95%) of the orbital that ωB97X-D3(BJ)'s ion lacks is moved to ωB97M-V's vertical ionisation energy, as is any that lies above that, and the others keep Hartree–Fock's energies, which are often too deep. The rates depend strongly on those levels, so they're rougher than the peak. It's the total over all the ions that a collision gives, but leaves out excitation followed by autoionisation. Orbitals of like energies are listed together. Atoms beyond Ne have that basis uncontracted, and SBKJC core potentials, after Huo and Kim (Chem. Phys. Lett. 319, 576). Ionisation from those cores is left out.", "on_G₀W₀'s_levels": "The same sum, on ωB97X-D3(BJ)'s orbitals in that basis, with their binding energies from PySCF's G₀W₀ (density-fitted, by analytic continuation), and with no level moved. Each estimates a band of the photoelectron spectrum, without spin–orbit coupling, though beyond about 20 eV a real band often breaks up into satellites. Levels that DFT puts deeper than 40 eV only keep DFT's energies, and are marked so. A level's make-up is Löwdin's, in the free atoms' orbitals. Each spin has levels of its own, which only roughly stand for the ion's multiplets.", "dipole_and_polarisability": "ωB97M-V without its VV10 term, in PySCF, with all electrons in x2c-TZVPPall and diffuse functions. The polarisability is the electronic part alone, from the dipole in small static fields."}, "checks_against_measurements": ["On 1 measured peak cross section of a transition metal's compound, BEB on Hartree–Fock's levels is off by 0.30 Å² (2.0%), but that is too few to judge. BEB on G₀W₀'s levels is off by 9.7%.", "The rates, and the cross sections away from the peak, aren't checked.", "On 23 measured first photoelectron bands of transition metals' compounds (mostly closed shells), G₀W₀ is off by a mean of 0.25 eV (2.6%) and at most 0.7 eV, which passes the limit of 5% that was set beforehand. Their deeper levels aren't checked.", "On 16 measured polarisabilities (of hydrides, halides, three metallocenes and OsO4), ωB97M-V is off by a mean of 0.31 Å³ (3.6%), which passes the limit of 6% that was set beforehand, as do its trends. It had no case like this one, so this counts as unchecked."], "doubts": ["Some of these results are doubtful; see the notes after them."], "vertical_ionisation_energy_eV": {"ωB97M-V": 8.57, "PBE0-D3(BJ)": 8.51, "r²SCAN-D4": 8.22, "B2GP-PLYP-D3(BJ)": 8.71, "CCSD(T)": 8.57}, "Hartree–Fock_orbitals_[binding_eV,kinetic_eV,electrons]": [[8.8, 38.2, 1, "moved to the ionisation energy"], [9.3, 38.0, 1], [9.6, 34.8, 2], [14.0, 37.4, 2], [14.2, 115.2, 1], [14.5, 53.1, 2], [14.6, 67.1, 2], [14.7, 84.8, 3], [14.8, 48.6, 1], [15.0, 60.9, 1], [15.2, 44.6, 2], [15.4, 39.9, 1], [15.5, 46.6, 1], [16.1, 29.8, 2], [16.4, 36.5, 1], [16.5, 29.0, 1], [16.6, 205.7, 2], [18.1, 125.4, 1], [18.5, 109.9, 1], [18.8, 230.2, 1], [18.9, 173.5, 1], [19.4, 78.6, 1], [20.0, 132.6, 1], [20.3, 45.5, 1], [20.7, 112.3, 1], [20.8, 37.9, 1], [20.9, 66.2, 1], [21.3, 220.2, 2], [25.0, 39.5, 1], [25.1, 45.3, 1], [26.7, 41.2, 1], [26.9, 46.3, 1], [28.2, 39.2, 2], [32.8, 38.1, 2], [39.6, 105.3, 2], [86.4, 125.6, 3], [93.5, 127.6, 3], [132.9, 66.2, 1], [139.0, 66.9, 1], [306.1, 435.9, 12], [712.4, 1013.4, 2]], "BEB_cross_section_Å²": {"10 eV": 0.232, "12 eV": 0.837, "15 eV": 1.75, "20 eV": 4.55, "30 eV": 9.27, "50 eV": 13.8, "70 eV": 15.2, "100 eV": 15.4, "200 eV": 13.1, "500 eV": 8.22, "1000 eV": 5.15}, "its_peak": {"eV": 88, "Å²": 15.5}, "BEB_rate_coefficient_for_Maxwellian_electrons_m³_per_s": {"kT = 2 eV": {"value": 4e-16, "with_the_methods'_highest_and_lowest_ionisation_energies": [3.9e-16, 4.4e-16]}, "kT = 3 eV": {"value": 2.9e-15, "with_the_methods'_highest_and_lowest_ionisation_energies": [2.8e-15, 3e-15]}, "kT = 5 eV": {"value": 1.8e-14, "with_the_methods'_highest_and_lowest_ionisation_energies": [1.7e-14, 1.8e-14]}, "kT = 10 eV": {"value": 9.4e-14, "with_the_methods'_highest_and_lowest_ionisation_energies": [9.4e-14, 9.6e-14]}}, "on_G₀W₀'s_levels": {"G₀W₀_levels_[binding_eV,kinetic_eV,electrons,make-up]": [[8.6, 62.6, 1, "83% C 2p"], [8.8, 65.4, 1, "86% C 2p"], [9.6, 57.6, 1, "75% C 2p"], [9.8, 54.0, 1, "80% C 2p"], [10.2, 225.5, 2, "95% Ni 3d"], [10.3, 174.4, 1, "56% Ni 3d, 32% F 2p"], [11.2, 160.3, 1, "45% Ni 3d, 44% F 2p"], [11.6, 226.7, 1, "92% Ni 3d"], [11.8, 184.2, 1, "70% Ni 3d, 22% C 2p"], [12.1, 107.7, 2, "75% F 2p"], [12.5, 86.0, 2, "88% F 2p"], [12.9, 86.8, 1, "51% C 2p, 26% Ni 3d"], [13.1, 39.7, 1, "70% C 2p, 26% H 1s"], [13.4, 42.4, 1, "82% C 2p"], [13.4, 58.7, 2, "68% C 2p"], [13.7, 58.8, 2, "62% C 2p"], [13.7, 83.1, 1, "50% C 2p"], [14.2, 38.0, 2, "70% C 2p, 24% H 1s"], [14.2, 88.8, 1, "36% F 2p, 27% C 2p"], [14.3, 118.1, 1, "35% Ni 3d, 30% F 2p"], [14.4, 152.7, 2, "58% Ni 3d, 23% C 2p"], [15.1, 31.8, 3, "66% C 2p, 24% H 1s"], [15.2, 40.6, 1, "72% C 2p"], [17.4, 37.6, 2, "59% C 2p, 20% H 1s"], [18.4, 35.3, 3, "51% C 2p, 23% H 1s"], [18.7, 37.1, 1, "51% C 2p, 24% C 2s"], [22.0, 40.8, 2, "46% C 2s, 29% C 2p"], [23.1, 42.8, 2, "55% C 2s, 30% C 2p"], [24.4, 39.4, 2, "58% C 2s, 24% C 2p"], [27.8, 38.8, 2, "64% C 2s, 25% C 2p"], [33.6, 106.9, 2, "94% F 2s"], [74.3, 125.2, 3, "100% Ni 3p", "DFT's"], [76.9, 126.4, 3, "100% Ni 3p", "DFT's"], [115.3, 65.9, 1, "99% Ni 3s", "DFT's"], [117.8, 66.4, 1, "99% Ni 3s", "DFT's"], [280.3, 435.4, 12, "99% C 1s", "DFT's"], [671.3, 1012.9, 2, "100% F 1s", "DFT's"]], "BEB_cross_section_Å²": {"10 eV": 0.176, "12 eV": 0.712, "15 eV": 2.13, "20 eV": 5.6, "30 eV": 11.1, "50 eV": 16.3, "70 eV": 17.9, "100 eV": 18.1, "200 eV": 15.5, "500 eV": 9.8, "1000 eV": 6.16}, "its_peak": {"eV": 89, "Å²": 18.2}, "BEB_rate_coefficient_for_Maxwellian_electrons_m³_per_s": {"kT = 2 eV": 4.1e-16, "kT = 3 eV": 3.2e-15, "kT = 5 eV": 2.1e-14, "kT = 10 eV": 1.1e-13}, "agreement": "Its first level, at 8.60 eV, is within 1% of ωB97M-V's vertical ionisation energy. Its peak is 17% above that on Hartree–Fock's levels, and its rate at kT = 3 eV is 12% above theirs."}, "in_ωB97M-V": {"dipole_moment_D": 3.82, "mean_polarisability_Å³": 12.9}, "atoms_in_ωB97X-D3(BJ)_Å": "Ni 0.000 0.000 0.000; C 1.982 0.066 -0.832; C 1.056 -0.244 -1.874; C 0.813 0.558 -3.120; C 0.414 -1.468 -1.516; C 0.945 -1.911 -0.269; C 1.916 -0.961 0.155; H 2.616 0.953 -0.794; H -0.221 0.439 -3.474; H 1.487 0.229 -3.928; H 0.995 1.629 -2.945; H -0.366 -1.965 -2.093; H 0.641 -2.804 0.277; H 2.489 -0.997 1.081; F -1.278 0.995 0.703", "notes_on_the_results": {"doubts": ["In ωB97M-V, Ni(MeCp)F⁺ at the neutral's structure is a mixture of spins (⟨S²⟩ is 1.28, against 0.75 for a pure doublet), and no energy is corrected for that."]}, "run_times": ["ωB97X-D3(BJ) relaxations of a neutral species, with its vibrations, and its single points in four functionals and with spin–orbit coupling, and its ions at that structure, its Hartree–Fock orbitals and its dipole in small fields, in PySCF (15 atoms): 2,002 s on 8 vCPUs (Intel Xeon).", "ωB97X-D3(BJ) single points of a neutral and its cation, with the neutral's Hartree–Fock orbitals and G0W0 levels, in PySCF (15 atoms): 322 s on 8 vCPUs (AMD EPYC)."]}